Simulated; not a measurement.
{"formula": "Sr2Bi3V3O14", "space_group": "P-1", "property": "electric field gradients and quadrupole couplings", "method": {"name": "r²SCAN", "program": "dft", "known_error": "In our tests on 74 crystals, 83 quadrupole couplings of various elements lay typically 10% from the measured ones, and within 25% four times in five, though small ones can be far off."}, "notes": ["The gradients are for atoms at rest. Vzz is the tensor's principal value of largest size. A coupling is the size of eQVzz/h, for the isotope's tabulated quadrupole moment Q (Stone, IAEA, INDC(NDS)-0833, 2021, and for Bi arXiv:2503.19488). A site's number counts its element's sites in the structure's order. The gradients are calculated with harder PAW data than usual, which can change the gradients at elements other than Bi by about a tenth.", "Spin–orbit coupling is left out, which can move the gradients at and beside Bi. In our tests it moved some heavy elements' by next to nothing, and Bi's in Bi₂Se₃ by over half.", "The remaining notes are on the crystal's structure and ground state.", "With spin–orbit coupling a gap in r²SCAN is usually too narrow, so it needn't be nearer the real one than the gap without."], "caution": "Some of these results are doubtful; see the notes after them.", "values": {"sites": {"Sr1": {"Vzz_1e21_V_per_m2": 4.15, "asymmetry": 0.5, "isotope": "87Sr", "quadrupole_coupling_size_MHz": 30.6, "highest_NQR_line_MHz": 5.0}, "Sr2": {"Vzz_1e21_V_per_m2": 3.95, "asymmetry": 0.87, "isotope": "87Sr", "quadrupole_coupling_size_MHz": 29.1, "highest_NQR_line_MHz": 4.55}, "Bi1": {"Vzz_1e21_V_per_m2": -66.0, "asymmetry": 0.21, "Vzz_axis": "at 15° to its shortest bond (to O)", "isotope": "209Bi", "quadrupole_coupling_size_MHz": 673, "highest_NQR_line_MHz": 112}, "Bi2": {"Vzz_1e21_V_per_m2": -63.6, "asymmetry": 0.45, "Vzz_axis": "at 24° to its shortest bond (to O)", "isotope": "209Bi", "quadrupole_coupling_size_MHz": 649, "highest_NQR_line_MHz": 106}, "Bi3": {"Vzz_1e21_V_per_m2": -30.1, "asymmetry": 0.45, "Vzz_axis": "at 54° to its shortest bond (to O)", "isotope": "209Bi", "quadrupole_coupling_size_MHz": 307, "highest_NQR_line_MHz": 50.4}, "V1": {"Vzz_1e21_V_per_m2": 1.7, "asymmetry": 0.21, "isotope": "51V", "quadrupole_coupling_size_MHz": 2.14, "highest_NQR_line_MHz": 0.457}, "V2": {"Vzz_1e21_V_per_m2": 2.29, "asymmetry": 0.59, "isotope": "51V", "quadrupole_coupling_size_MHz": 2.88, "highest_NQR_line_MHz": 0.594}, "V3": {"Vzz_1e21_V_per_m2": 3.03, "asymmetry": 0.97, "isotope": "51V", "quadrupole_coupling_size_MHz": 3.81, "highest_NQR_line_MHz": 0.734}, "O1": {"Vzz_1e21_V_per_m2": -2.93, "asymmetry": 0.88, "isotope": "17O", "quadrupole_coupling_size_MHz": 1.81, "highest_NQR_line_MHz": 0.489}, "O2": {"Vzz_1e21_V_per_m2": 4.39, "asymmetry": 0.37, "isotope": "17O", "quadrupole_coupling_size_MHz": 2.72, "highest_NQR_line_MHz": 0.795}, "O3": {"Vzz_1e21_V_per_m2": 2.05, "asymmetry": 0.54, "isotope": "17O", "quadrupole_coupling_size_MHz": 1.27, "highest_NQR_line_MHz": 0.362}, "O4": {"Vzz_1e21_V_per_m2": 6.78, "asymmetry": 0.71, "isotope": "17O", "quadrupole_coupling_size_MHz": 4.2, "highest_NQR_line_MHz": 1.16}, "O5": {"Vzz_1e21_V_per_m2": -1.36, "asymmetry": 0.91, "isotope": "17O", "quadrupole_coupling_size_MHz": 0.844, "highest_NQR_line_MHz": 0.226}, "O6": {"Vzz_1e21_V_per_m2": 2.03, "asymmetry": 0.51, "isotope": "17O", "quadrupole_coupling_size_MHz": 1.26, "highest_NQR_line_MHz": 0.36}, "O7": {"Vzz_1e21_V_per_m2": -1.19, "asymmetry": 0.99, "isotope": "17O", "quadrupole_coupling_size_MHz": 0.738, "highest_NQR_line_MHz": 0.195}, "O8": {"Vzz_1e21_V_per_m2": -1.65, "asymmetry": 0.47, "isotope": "17O", "quadrupole_coupling_size_MHz": 1.02, "highest_NQR_line_MHz": 0.294}, "O9": {"Vzz_1e21_V_per_m2": 3.01, "asymmetry": 0.52, "isotope": "17O", "quadrupole_coupling_size_MHz": 1.86, "highest_NQR_line_MHz": 0.533}, "O10": {"Vzz_1e21_V_per_m2": -6.26, "asymmetry": 0.35, "isotope": "17O", "quadrupole_coupling_size_MHz": 3.87, "highest_NQR_line_MHz": 1.14}, "O11": {"Vzz_1e21_V_per_m2": 4.17, "asymmetry": 0.68, "isotope": "17O", "quadrupole_coupling_size_MHz": 2.58, "highest_NQR_line_MHz": 0.719}, "O12": {"Vzz_1e21_V_per_m2": -4.46, "asymmetry": 0.89, "isotope": "17O", "quadrupole_coupling_size_MHz": 2.76, "highest_NQR_line_MHz": 0.744}, "O13": {"Vzz_1e21_V_per_m2": 1.86, "asymmetry": 0.8, "isotope": "17O", "quadrupole_coupling_size_MHz": 1.15, "highest_NQR_line_MHz": 0.315}, "O14": {"Vzz_1e21_V_per_m2": 3.74, "asymmetry": 0.31, "isotope": "17O", "quadrupole_coupling_size_MHz": 2.32, "highest_NQR_line_MHz": 0.682}}}, "structure": {"cell": {"a": 7.227, "b": 7.112, "c": 14.374, "alpha": 100.13, "beta": 97.17, "gamma": 111.47}, "sites": [["Sr", "2i", 0.2289, 0.1109, 0.4294], ["Sr", "2i", 0.2572, 0.0843, 0.9424], ["Bi", "2i", 0.2059, 0.8451, 0.1691], ["Bi", "2i", 0.294, 0.3665, 0.2034], ["Bi", "2i", 0.2672, 0.6848, 0.6673], ["V", "2i", 0.2258, 0.6267, 0.421], ["V", "2i", 0.2387, 0.1749, 0.6993], ["V", "2i", 0.2736, 0.6115, 0.9263], ["O", "2i", 0.0013, 0.3627, 0.5678], ["O", "2i", 0.0098, 0.1303, 0.7316], ["O", "2i", 0.1194, 0.3742, 0.9401], ["O", "2i", 0.1217, 0.0608, 0.107], ["O", "2i", 0.1613, 0.6798, 0.8352], ["O", "2i", 0.1712, 0.3812, 0.3504], ["O", "2i", 0.1778, 0.0122, 0.5893], ["O", "2i", 0.3412, 0.8096, 0.3652], ["O", "2i", 0.3395, 0.8159, 0.0268], ["O", "2i", 0.4012, 0.1632, 0.2654], ["O", "2i", 0.3858, 0.6715, 0.5333], ["O", "2i", 0.3693, 0.4399, 0.6981], ["O", "2i", 0.3771, 0.1086, 0.7805], ["O", "2i", 0.5043, 0.6114, 0.9088]], "relaxed_in": "r²SCAN", "starting_structure": "a calculated one from the Materials Project"}, "ground_state": {"method": "r²SCAN", "program": "dft", "energy_above_hull_meV_per_atom": 3, "magnetic_order": "none"}, "notes_on_the_results": {"notes": ["By Löwdin's projections, Bi1's p orbital along the axis of Vzz holds 0.65 electrons, and the two across it 0.48 each on average; Bi2's p orbital along the axis of Vzz holds 0.68 electrons, and the two across it 0.49 each on average; Bi3's p orbital along the axis of Vzz holds 0.57 electrons, and the two across it 0.48 each on average. These counts move charge from anions to cations, so they compare only between sites with like neighbours, and to about 0.03 electron. In our tests an imbalance of under 0.2 electron followed the gradient poorly.", "Where the asymmetry is near 1, Vzz's sign and axis say little.", "The remaining notes are on the crystal's structure and ground state.", "The ground state's band edges weren't searched for again with spin–orbit coupling, so its gap with that may be too wide.", "Without spin–orbit coupling, a wide gap in r²SCAN of an oxide of Bi is typically within about 10% of the measured edge of absorption."]}, "run_times": {"this_property": ["r²SCAN single point with electric field gradients (44 atoms, 72 k-points, 800 eV cutoff): 2.8 min on 16 vCPUs (AMD EPYC).", "r²SCAN single point (44 atoms, 72 k-points): 67 s on 16 vCPUs (AMD EPYC).", "Together these used 62 vCPU-minutes."]}}